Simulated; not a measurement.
{"formula": "Sr2PdAuN", "space_group": "P4/mmm", "property": "band gap", "method": {"name": "HSE06, without phonons or spin–orbit coupling", "program": "dft", "known_error": "In our tests HSE06 left no gap in two magnets that are measured to have one of about 1 eV or more."}, "notes": ["The calculation keeps the crystal's symmetry, so it could miss a gap that needs orbitals or charges to order, or atoms to pair.", "Spin–orbit coupling, which is left out, can open a gap in a partly filled 4d or 5d shell."], "caution": "The crystal's structure or ground state is in some doubt; see the notes after the results.", "structure": {"cell": {"a": 5.284, "c": 3.97}, "sites": [["Sr", "2e", 0, 0.5, 0.5], ["Pd", "1a", 0, 0, 0], ["Au", "1c", 0.5, 0.5, 0], ["N", "1b", 0, 0, 0.5]], "relaxed_in": "r²SCAN", "starting_structure": "a calculated one from the Alexandria database"}, "values": {"band_gap_eV": 0.0, "sizes_of_the_largest_moments_within_atomic_spheres_μB": {"N": 0.34, "Pd": 0.29}}, "ground_state": {"method": "r²SCAN", "program": "dft", "energy_above_hull_meV_per_atom": 55, "band_gap_eV": 0.0, "band_gap_with_spin_orbit_eV": 0.0, "magnetic_order": "antiferromagnetic", "kind_of_order_is_decided_in_this_method": false}, "notes_on_the_results": {"notes": ["The remaining notes are on the crystal's structure and ground state.", "The magnetic order is undecided, since the lowest states are too close to rank with confidence. Only some starts reach its moments, and DFT often gives such a metal moments that the real one lacks, so this one's may not be real."]}, "run_times": {"this_property": ["HSE06 single point with band energies (10 atoms, 64 k-points, bands at 5 k-points, spin-polarised): 55 s on 16 vCPUs (AMD EPYC).", "PBEsol+U single point (10 atoms, 12 k-points, spin-polarised): 10 s on 4 vCPUs (AMD EPYC).", "HSE06 single point (10 atoms, 64 k-points, spin-polarised): 4.8 min on 16 vCPUs (AMD EPYC).", "Together these used 93 vCPU-minutes."]}}